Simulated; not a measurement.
{"formula": "BaCa2(PO4)2", "space_group": "R-3", "property": "effective masses", "method": {"name": "r²SCAN without spin–orbit coupling or phonons, as the bare bands' conductivity masses, averaged over each edge's carriers at 300 K", "program": "The DFT code and BoltzTraP2 26.3.1", "known_error": "We have no test on bands as narrow as its holes', whose masses depend strongly on the functional, and whose real carriers often hop as small polarons, while in our tests the electrons' masses of 12 semiconductors were 8% off HSE06's."}, "notes": ["A carrier's mass is the harmonic mean over directions.", "The distance to the next band is the least at one k-point, among the states within 0.1 eV of the edge.", "Coordinates of k are in the reciprocal axes of the conventional cell.", "The remaining notes are on the crystal's structure and ground state.", "The gap in r²SCAN is typically 20 to 30% too narrow, by our tests."], "caution": "Some of these results are doubtful; see the notes after them.", "structure": {"cell": {"a": 5.35, "c": 19.74}, "sites": [["Ba", "3a", 0, 0, 0], ["Ca", "6c", 0, 0, 0.2046], ["P", "6c", 0, 0, 0.4114], ["O", "6c", 0, 0, 0.3336], ["O", "18f", 0.0281, 0.4472, 0.2284]], "relaxed_in": "r²SCAN", "starting_structure": "a calculated one from the Open Quantum Materials Database"}, "values": {"electron_mass_mₑ": 2.1, "electron_masses_by_direction_mₑ": {"in the ab plane": 2.0, "along c": 2.3}, "electron_density_of_states_mass_mₑ": 6.1, "effective_density_of_conduction_states_at_300_K_per_cm3": 3.8e+20, "conduction_bottom_at": "near k = (0.25, −0.08, 1.13)", "distance_to_the_next_conduction_band_eV": 0.0, "hole_mass_mₑ": 6.3, "hole_masses_by_direction_mₑ": {"in the ab plane": 7.4, "along c": 4.8}, "hole_density_of_states_mass_mₑ": 14, "effective_density_of_valence_states_at_300_K_per_cm3": 1.3e+21, "valence_top_at": "zone-boundary point k = (0, 0, 1.5)", "distance_to_the_next_valence_band_eV": 0.0}, "ground_state": {"method": "r²SCAN", "program": "dft", "energy_above_hull_meV_per_atom": 40, "magnetic_order": "none"}, "notes_on_the_results": {"notes": ["Two bands meet at the valence top.", "HSE06 puts the conduction bottom at Γ, so the electrons' masses may differ from these."]}, "run_times": {"this_property": ["r²SCAN single point with band energies, 2 runs (13 atoms, 81 k-points): 8 s (bands at 1 k-point) and 13 s (bands at 56 k-points) on 4 vCPUs (AMD EPYC).", "r²SCAN single point with band energies, 4 runs (13 atoms, 81 k-points): from 11 s (bands at 252 k-points) to 17 s (bands at 320 k-points) on 16 vCPUs (AMD EPYC), summing to 59 s.", "BoltzTraP2, band interpolation and Boltzmann transport (13 atoms, 8 bands, 556 irreducible k-points): 7 s on 4 vCPUs (AMD EPYC).", "Together these used 18 vCPU-minutes."]}}